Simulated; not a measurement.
{"formula": "CaAc2VO6", "space_group": "P2_1/c", "property": "a calculation that gave no result", "of": {"calculation": "an absorption spectrum", "settings": {"gap": "HSE06", "wavelength": 589, "thickness": 500}}, "method": {"name": "an absorption spectrum, for the crystal as relaxed in r²SCAN+U (U = 1 eV on V)", "program": "dft"}, "notes": ["The remaining notes are on the crystal's structure and ground state.", "r²SCAN+U can choose the wrong magnetic order, or give one to a crystal that really has none.", "A U can give moments to a compound with one d electron that really has none, as it does the metal SrVO₃, and VO₂, whose ions really pair."], "structure": {"cell": {"a": 5.838, "b": 5.909, "c": 9.945, "beta": 125.54}, "sites": [["Ca", "2a", 0, 0, 0], ["Ac", "4e", 0.2623, 0.0382, 0.7503], ["V", "2d", 0.5, 0, 0.5], ["O", "4e", 0.1928, 0.021, 0.2759], ["O", "4e", 0.2765, 0.6985, 0.0441], ["O", "4e", 0.3543, 0.2299, 0.0498]], "relaxed_in": "r²SCAN+U (U = 1 eV on V)", "starting_structure": "a calculated one from the Alexandria database"}, "ground_state": {"method": "r²SCAN+U", "program": "dft", "energy_above_hull_meV_per_atom": 3, "magnetic_order": "antiferromagnetic"}, "notes_on_the_results": {"notes": ["It was stopped before it finished."]}, "run_times": {"this_calculation": ["HSE06 single point with band energies (40 atoms, 8 k-points, bands at 1 k-point, spin-polarised): 1.8 min on 32 vCPUs (Intel Xeon).", "r²SCAN+U single point with independent-particle optics, unfinished (40 atoms, 75 k-points, 255 empty bands, spin-polarised): 5.0 h on 16 vCPUs (Intel Xeon).", "Together these used 81 vCPU-hours."]}}